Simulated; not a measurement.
{"formula": "C10H6O2S2", "space_group": "P2_1/c", "property": "spin–orbit splittings at the band edges", "method": {"name": "r²SCAN with spin–orbit coupling", "program": "dft", "known_error": "In our tests on 11 semiconductors with no atom heavier than tellurium, r²SCAN's split-off energies were typically 5% under the measured ones (in Carrier and Wei, arXiv:cond-mat/0403409), while its gaps are usually too narrow, and its spin splittings have had only one test against measurement (Sakano et al., arXiv:1205.3005)."}, "notes": ["The bands, and so the gap, were made self-consistent with spin–orbit coupling, with no atom moved.", "The crystal has an inversion, which with time reversal keeps every level twofold, so no band's spins are split.", "Coordinates of k are in the reciprocal axes of the conventional cell.", "The remaining notes are on the crystal's structure and ground state.", "In a crystal of molecules, the gap in r²SCAN+rVV10 was typically 35 to 45% narrower than by G₀W₀ in our tests."], "values": {"r²SCAN_gap_without_the_coupling_eV": 2.09, "r²SCAN_gap_with_the_coupling_eV": 2.09, "valence_top_at": "near k = (0.5, 0.48, 0)", "conduction_bottom_at": "Γ", "valence_spin_splitting_meV": 0, "valence_spin_splitting_coefficient_α_eV_Å": 0, "conduction_spin_splitting_meV": 0, "conduction_spin_splitting_coefficient_α_eV_Å": 0}, "structure": {"cell": {"a": 7.229, "b": 4.679, "c": 13.182, "beta": 97.43}, "sites": [["C", "4e", 0.0796, 0.0452, 0.3485], ["C", "4e", 0.1271, 0.67, 0.9213], ["C", "4e", 0.2276, 0.1192, 0.2979], ["C", "4e", 0.312, 0.7458, 0.4275], ["C", "4e", 0.3955, 0.5315, 0.4985], ["H", "4e", 0.0562, 0.6458, 0.1662], ["H", "4e", 0.0307, 0.7356, 0.468], ["H", "4e", 0.2302, 0.2726, 0.2371], ["O", "4e", 0.3044, 0.0988, 0.0559], ["S", "4e", 0.4251, 0.5653, 0.8408]], "relaxed_in": "r²SCAN+rVV10", "starting_structure": "a measured one from the Crystallography Open Database"}, "ground_state": {"method": "r²SCAN+rVV10", "program": "dft", "energy_above_hull_meV_per_atom": 273, "magnetic_order": "none"}, "notes_on_the_results": {"notes": ["Without the coupling, neither edge is a threefold level that lies clear of the other bands, so no split-off energy is given.", "The remaining notes are on the crystal's structure and ground state.", "Its volume ends 6% smaller than in the measured structure from which it began. The calculation leaves out thermal and zero-point expansion."]}, "run_times": {"this_property": ["r²SCAN single point (40 atoms, 24 k-points): 20 s on 4 vCPUs (Intel Xeon).", "r²SCAN single point (40 atoms, 80 k-points): 11 s on 16 vCPUs (Intel Xeon).", "r²SCAN single point with band energies, 3 runs (40 atoms, 24 k-points): from 11 s (bands at 24 k-points) to 21 s (bands at 69 k-points) on 16 vCPUs (Intel Xeon), summing to 52 s.", "r²SCAN+SOC single point with band energies (40 atoms, 24 k-points, with a search for the band edges over many further k-points): 8 s on 16 vCPUs (AMD EPYC).", "Together these used 20 vCPU-minutes."]}}